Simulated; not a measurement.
{"formula": "SrCoOSe", "space_group": "P6_3mc", "property": "effective masses", "method": {"name": "r²SCAN without spin–orbit coupling or phonons, as the bare bands' conductivity masses, averaged over each edge's carriers at 300 K", "program": "The DFT code and BoltzTraP2 26.3.1", "known_error": "We have no test on magnets or on bands as narrow as its electrons' and holes', whose masses depend strongly on the functional, and whose real carriers often hop as small polarons."}, "notes": ["A carrier's mass is the harmonic mean over directions.", "The distance to the next band is the least at one k-point, among the states within 0.1 eV of the edge.", "The masses are averaged over magnetic domains.", "The moments are held in their order, which a real crystal may have lost at 300 K. Another order, even of nearly the same energy, can halve or double a heavy mass.", "The magnetic cell is 4 times as large as the crystal's primitive cell. That folds the bands, so the next band can be the same one, brought from another wavevector.", "The remaining notes are on the crystal's structure and ground state.", "r²SCAN can choose the wrong magnetic order, or give one to a crystal that really has none.", "r²SCAN puts the magnetic metals Cr, Fe and Co too low in energy beside many of their compounds, so this crystal's energy above the hull may be too high."], "caution": "Some of these results are doubtful; see the notes after them.", "structure": {"cell": {"a": 4.02, "c": 11.441}, "sites": [["Sr", "2b", "1/3", "2/3", 0], ["Co", "2a", 0, 0, 0.2243], ["O", "2a", 0, 0, 0.0633], ["Se", "2b", "1/3", "2/3", 0.2966]], "relaxed_in": "r²SCAN", "starting_structure": "a calculated one from the Alexandria database"}, "values": {"electron_mass_mₑ": 5.3, "electron_masses_by_direction_mₑ": {"in the ab plane": 4.3, "along c": 10}, "electron_density_of_states_mass_mₑ": 6.9, "effective_density_of_conduction_states_at_300_K_per_cm3": 4.5e+20, "distance_to_the_next_conduction_band_of_its_spin_eV": 0.0, "hole_mass_mₑ": 5.4, "hole_masses_by_direction_mₑ": {"in the ab plane": 4.2, "along c": 14}, "hole_density_of_states_mass_mₑ": 8.3, "effective_density_of_valence_states_at_300_K_per_cm3": 6e+20, "distance_to_the_next_valence_band_of_its_spin_eV": 0.0}, "ground_state": {"method": "r²SCAN", "program": "dft", "energy_above_hull_meV_per_atom": 23, "magnetic_order": "antiferromagnetic"}, "notes_on_the_results": {"notes": ["Two bands of one spin meet at the conduction bottom.", "The gap of these bands, 1.34 eV, is well under HSE06's, 3.20, but HSE06 can overstate the gaps of such compounds, so either may be the nearer.", "The remaining notes are on the crystal's structure and ground state.", "A non-collinear magnetic order, of which none was calculated, is likely to be lower.", "In its magnetic order, a distortion shifts atoms by up to 0.01 Å, which is averaged out in the structure that is given.", "Without a U, the gap in r²SCAN of a compound with moments on an open d shell can be several times too narrow."]}, "run_times": {"this_property": ["r²SCAN single point with band energies, 8 runs (32 atoms, 144 k-points, spin-polarised): from 1.9 min (bands at 2 k-points) to 14 min (bands at 160 k-points) on 16 vCPUs (AMD EPYC), summing to 48 min.", "BoltzTraP2, band interpolation and Boltzmann transport (32 atoms, 32 bands, 241 irreducible k-points): 7 s on 4 vCPUs (AMD EPYC).", "Together these used 13 vCPU-hours."]}}